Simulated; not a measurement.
{"formula": "Li3BiO3", "space_group": "P-1", "property": "refractive index and optical absorption", "method": {"name": "r²SCAN by independent particles, moved to HSE06's gap, without excitons, local fields, phonons or spin–orbit coupling", "program": "dft", "known_error": "In our tests on 54 crystals with direct gaps over 1.2 eV, it missed the refractive index measured below the gap by 3% on average, while Abbe numbers were about a quarter too high, and absorption near the edge was often only half the measured."}, "notes": ["If p, d or f levels of Bi form a band edge, spin–orbit coupling mixes them, which can brighten a weak or forbidden transition, though not one that parity forbids, and can shrink the spread between polarisations.", "The onsets share the error of HSE06's gap. In our tests on 150 semiconductors to which it gave 1 to 4 eV, HSE06 missed the measured gap by 0.3 eV on average, and was up to about 1 eV too narrow in ionic ones.", "Coordinates of k are in the reciprocal axes of the conventional cell."], "values": {"refractive_index_at_long_wavelengths": 1.98, "electronic_permittivity": 3.91, "refractive_index_at_589_nm": 2.05, "refractive_index_at_589_nm_by_polarisation": {"at 51° from b": 2.02, "at 30° from a": 2.04, "at 50° from b": 2.08}, "birefringence_at_long_wavelengths": 0.05, "birefringence_at_589_nm": 0.055, "abbe_number": 19, "onset_of_direct_absorption_at_1_per_μm_eV": 3.85, "onset_above_band_gap_eV": 0.44, "onset_of_direct_absorption_at_10_per_μm_eV": 4.46, "direct_absorption_at_589_nm_per_μm": 0, "efficiency_of_an_ideal_solar_cell_0.5_μm_thick_by_direct_absorption_percent": 0.5}, "structure": {"cell": {"a": 8.982, "b": 9.23, "c": 9.681, "alpha": 65.66, "beta": 72.61, "gamma": 88.91}, "sites": [["Li", "2i", 0.0024, 0.3725, 0.1106], ["Li", "2i", 0.0236, 0.7805, 0.445], ["Li", "2i", 0.0237, 0.2232, 0.9468], ["Li", "2i", 0.0786, 0.9234, 0.6256], ["Li", "2i", 0.1511, 0.6081, 0.6553], ["Li", "2i", 0.1783, 0.9693, 0.1585], ["Li", "2i", 0.1571, 0.0623, 0.7887], ["Li", "2i", 0.186, 0.3527, 0.5942], ["Li", "2i", 0.3424, 0.8816, 0.3595], ["Li", "2i", 0.3994, 0.5868, 0.4972], ["Li", "2i", 0.4205, 0.0132, 0.9134], ["Li", "2i", 0.421, 0.1717, 0.566], ["Bi", "2i", 0.2194, 0.6443, 0.2276], ["Bi", "2i", 0.2491, 0.2101, 0.3063], ["Bi", "2i", 0.3393, 0.759, 0.7974], ["Bi", "2i", 0.343, 0.3429, 0.8598], ["O", "2i", 0.0341, 0.2955, 0.3177], ["O", "2i", 0.0273, 0.7744, 0.2357], ["O", "2i", 0.1182, 0.836, 0.8398], ["O", "2i", 0.1298, 0.448, 0.8828], ["O", "2i", 0.1486, 0.9852, 0.3625], ["O", "2i", 0.1972, 0.5826, 0.4618], ["O", "2i", 0.2117, 0.1636, 0.542], ["O", "2i", 0.2195, 0.1207, 0.9466], ["O", "2i", 0.3595, 0.7464, 0.5828], ["O", "2i", 0.3758, 0.852, 0.142], ["O", "2i", 0.3864, 0.3639, 0.632], ["O", "2i", 0.4606, 0.9798, 0.7237]], "relaxed_in": "r²SCAN", "starting_structure": "a measured one from the Crystallography Open Database"}, "ground_state": {"method": "r²SCAN", "program": "dft", "energy_above_hull_meV_per_atom": 0, "magnetic_order": "none"}, "notes_on_the_results": {"notes": ["Every transition is moved up by 0.63 eV, which makes the least direct gap 3.52 eV, as in HSE06. The band gap in HSE06 is 3.41 eV, and without phonons nothing is absorbed between the two.", "The transition across r²SCAN's least direct gap, at a point near k = (−0.54, 0.41, 0.01), is forbidden or nearly so: its Kane energy 2|p|²/m is under 0.01 eV. The first transition at that point whose mean Kane energy is 1 eV or more lies 1.25 eV higher.", "Direct absorption that is under 1 per μm, but can still matter in a thick piece, begins at the least direct gap of 3.52 eV.", "Some polarisation reaches 1 per μm at 3.61 eV, and at 3.87 eV all of them do, a spread of 0.26 eV. The first polarisation lies nearly perpendicular to the ab plane and the last at 38° from c, 73° apart. In between, the strongest absorption falls back to 1.1 per μm, at 3.76 eV.", "Up to 11 eV, the mean ε₂, smoothed by 0.1 eV, has peaks of 4.7 at 5.7 eV and 4.5 at 7.3 eV.", "The remaining notes are on the crystal's structure and ground state.", "Without spin–orbit coupling, a wide gap in r²SCAN of an oxide of Bi is typically within about 10% of the measured edge of absorption."]}, "run_times": {"this_property": ["HSE06 single point with band energies (56 atoms, 18 k-points, bands at 8 k-points): 63 s on 32 vCPUs (AMD EPYC).", "r²SCAN single point with independent-particle optics (56 atoms, 36 k-points, 322 bands, k·p interpolation between the k-points): 68 s on 16 vCPUs (AMD EPYC).", "r²SCAN single point with independent-particle optics (56 atoms, 36 k-points, 1 k-point for the optics, 84 empty bands): 32 s on 16 vCPUs (AMD EPYC).", "Together these used 60 vCPU-minutes."]}}